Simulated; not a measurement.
{"formula": "Ba2MgGa3Al4", "space_group": "P-4m2", "property": "surface energy and work function", "of": {"face": "(0 0 1)", "terminations": ["Ba, with Ga at 1.30 Å beneath it as cut", "Al, with MgGa at 1.57 Å beneath it as cut"]}, "method": {"name": "r²SCAN on a slab", "program": "dft", "known_error": "In our r²SCAN tests, work functions were 0.2 eV too low on average and up to 0.7 (37 faces of 16 crystals), and five elements' mean surface energies within 21% of measurement; compounds' are untested."}, "notes": ["The surface stress is rough: in our test on one face of a metal, it went from 0.8 to 1.9 N/m with the mesh and the thickness.", "The cut breaks 19.3 Ba–Al (3.49 Å), 9.7 Ba–Ga (3.71 Å), 9.7 Ba–Mg (3.71 Å) and 4.8 Ga–Al (2.65 Å) bonds per nm², for the two new faces together.", "The slab's two sides differ, so its energy and stress are their means, and any pair of numbers is in the order of the terminations.", "The slab is bare and stoichiometric. A learned potential (PET-OMat) chose its cut and starting positions, from which r²SCAN relaxed it, with its middle held. A reconstruction may have been missed, and no other thickness was tried."], "values": {"mean_surface_energy_J_per_m2": 1.0, "work_function_eV": [2.06, 4.11], "mean_tensile_surface_stress_averaged_over_directions_N_per_m": 0.6, "outer_atoms_move_out_from_slab_middle_A": [{"Ba": -0.09}, {"Al": -0.14}]}, "structure": {"cell": {"a": 4.547, "c": 11.352}, "sites": [["Ba", "2g", 0, 0.5, 0.258], ["Mg", "1a", 0, 0, 0], ["Ga", "1b", 0.5, 0.5, 0], ["Ga", "2g", 0, 0.5, 0.6277], ["Al", "1c", 0.5, 0.5, 0.5], ["Al", "1d", 0, 0, 0.5], ["Al", "2g", 0, 0.5, 0.8614]], "relaxed_in": "r²SCAN", "starting_structure": "a calculated one from the Alexandria database", "slab": {"atoms": 10, "thickness_A": 11.4, "surface_cell": {"a": 4.55, "b": 4.55, "gamma": 90.0}}}, "ground_state": {"method": "r²SCAN", "program": "dft", "energy_above_hull_meV_per_atom": 36, "magnetic_order": "none"}, "notes_on_the_results": {"notes": ["Another cut of this face gives 0.96 J/m², as the mean of its two sides."]}, "run_times": {"this_property": ["The learned potential PET-OMat, first guess at the structure, which DFT may not use (10 atoms): 7 s on 4 vCPUs (AMD EPYC).", "The learned potential PET-OMat, screening and relaxations of candidate slabs, 3 runs (at most 112 atoms): from 31 s (1 face) to 5.6 min (13 faces) on 16 vCPUs (AMD EPYC), summing to 6.6 min.", "r²SCAN relaxation in a fixed cell, 4 runs (cell with vacuum): from 12 s (10 atoms, 64 k-points, 4 steps) to 37 s (40 atoms, 18 k-points, 6 steps) on 16 vCPUs, summing to 1.8 min.", "r²SCAN single point, 7 runs: from 9 s (10 atoms, 900 k-points) to 91 s (30 atoms, 60 k-points, cell with vacuum) on 16 vCPUs, summing to 5.6 min.", "r²SCAN single point (10 atoms, 144 k-points, cell with vacuum): 58 s on 4 vCPUs (Intel Xeon).", "Together these used 3.8 vCPU-hours.", "These runs were for 4 cuts of its faces together."]}}